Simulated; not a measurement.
{"formula": "Y2BiRuO8", "space_group": "Cmmm", "property": "magnetic ordering temperature, exchange couplings and magnons", "method": {"name": "r²SCAN fit to collinear orders' energies, with a classical Monte Carlo", "program": "The DFT code and UppASD 6.0.2", "known_error": "On insulators in our tests, it came within a quarter of the measured ordering temperature for 8 of 17, and was mostly too high."}, "notes": ["The couplings are from the energies of collinear orders, with the relaxed crystal held. 10 runs were made, in cells of up to 24 atoms. The k-meshes have 54 to 72 points.", "The magnons are from linear spin-wave theory without anisotropy.", "The Curie–Weiss temperature is much rougher than an ordering temperature, and can have the wrong sign where couplings compete.", "A coupling's neighbours are the number of such pairs that an atom of its first site has, on average.", "With the same couplings, quantum spins S would have mean-field and Curie–Weiss temperatures (S + 1)/S times as large as these classical ones.", "The values leave out spin–orbit coupling.", "The remaining notes are on the crystal's structure and ground state.", "The magnetic orders were compared without spin–orbit coupling, which is strong on Ru, and can change which is lowest.", "r²SCAN can choose the wrong magnetic order, or give one to a crystal that really has none."], "caution": "The crystal's structure or ground state is in some doubt; see the notes after the results.", "structure": {"cell": {"a": 6.935, "b": 7.102, "c": 6.648}, "sites": [["Y", "4k", 0, 0, 0.2534], ["Bi", "2b", 0.5, 0, 0], ["Ru", "2c", 0.5, 0, 0.5], ["O", "4g", 0.1983, 0, 0], ["O", "4h", 0.2318, 0, 0.5], ["O", "8n", 0, 0.3193, 0.2714]], "relaxed_in": "r²SCAN", "starting_structure": "a calculated one from the Alexandria database"}, "values": {"neel_temperature_K": 18, "mean_field_temperature_K": 23, "curie_weiss_temperature_K": -17, "model_keeps_the_order": true, "magnon_bandwidth_meV": 13, "fastest_magnon_speed_km_per_s": 7.4, "slowest_magnon_speed_km_per_s": 4.7, "mean_spins_with_what_they_induce_μB": {"Ru": 1.0}, "chief_couplings": [{"pair": "Ru–Ru", "distance_Å": 4.96, "neighbours": 4, "spins": "opposed", "J_meV": -0.79}, {"pair": "Ru–Ru", "distance_Å": 6.65, "neighbours": 2, "spins": "opposed", "J_meV": -1.01}, {"pair": "Ru–Ru", "distance_Å": 6.93, "neighbours": 2, "spins": "parallel", "J_meV": 0.11}, {"pair": "Ru–Ru", "distance_Å": 8.3, "neighbours": 8, "spins": "parallel", "J_meV": 0.08}]}, "ground_state": {"method": "r²SCAN", "program": "dft", "energy_above_hull_meV_per_atom": 96, "magnetic_order": "antiferromagnetic"}, "notes_on_the_results": {"notes": ["They are fitted to E = −Σ J e·e over pairs of unit vectors, so a positive J favours parallel spins. There are 4 couplings, out to 8.3 Å, which take in those of longer bonds. The fit has no separate term for one bond within that reach, at 7.10 Å, so its coupling is either missing or taken in by others. The fit misses the energies by 0.05 meV per spin, where those energies span 5.2 meV per spin.", "All of one atom's couplings add up to: Ru +6.00 meV. In such a sum each counts as positive where it favours this order. In the model, parallel spins lie 5.2 meV per spin above this order, with the structure held.", "In the model this order is stable against every small turn, so no spiral, canting or other order lies lower.", "The remaining notes are on the crystal's structure and ground state.", "Without a U, the gap in r²SCAN of a compound with moments on an open d shell can be several times too narrow."]}, "run_times": {"this_property": ["r²SCAN single point, 8 runs (24 atoms, spin-polarised): from 11 s (72 k-points) to 16 s (64 k-points) on 16 vCPUs (AMD EPYC), summing to 1.8 min.", "r²SCAN single point, 2 runs (24 atoms, 54 k-points, spin-polarised): 28 to 33 s each on 4 vCPUs (AMD EPYC).", "UppASD, classical Heisenberg Monte Carlo temperature scan with the model's ground state and spin waves (2 spins and 16 couplings per cell, supercells of some thousands of spins): 27 s on 16 vCPUs (AMD EPYC).", "Together these used 39 vCPU-minutes."]}}